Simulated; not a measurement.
{"formula": "Sr2Au4Ga3Ge", "space_group": "P-4m2", "property": "Bader charges", "method": {"name": "r²SCAN, with Bader's analysis of the density", "program": "our DFT code", "known_error": "In our tests on over 100 crystals, our DFT code's and VASP's mean charges of an element differed by 0.01 e in the median, and by about 0.3 e at most, in perchlorates, where our DFT code's match a calculation with all the electrons."}, "notes": ["Sites are numbered by element in the order of the structure's list, and are given only where an element's atoms differ by 0.05 e or more.", "A Bader charge is not an oxidation state: in a salt it's usually smaller, and in an alloy it also counts how the atoms share the space.", "Our own script averages the atoms' charges, and gives any maximum of the density on a bond between two like atoms of a non-metal or metalloid to those atoms.", "Electrons between the atoms, as in an electride, count as an atom's unless the density has a maximum there.", "The values leave out spin–orbit coupling."], "values": {"mean_charges_e": {"Sr": 1.45, "Au": -1.01, "Ga": 0.36, "Ge": 0.06}, "charges_of_unlike_sites_e": {"Au1": -0.89, "Au2": -0.88, "Au3": -1.13}, "mean_basin_volumes_Å3": {"Sr": 18.9, "Au": 26.7, "Ga": 16.8, "Ge": 19.6}}, "structure": {"cell": {"a": 4.531, "c": 10.443}, "sites": [["Sr", "2g", 0, 0.5, 0.2519], ["Au", "1a", 0, 0, 0], ["Au", "1b", 0.5, 0.5, 0], ["Au", "2g", 0, 0.5, 0.63], ["Ga", "1c", 0.5, 0.5, 0.5], ["Ga", "2g", 0, 0.5, 0.8761], ["Ge", "1d", 0, 0, 0.5]], "relaxed_in": "r²SCAN", "starting_structure": "a calculated one from the Alexandria database"}, "ground_state": {"method": "r²SCAN", "program": "our DFT code", "energy_above_hull_meV_per_atom": 9, "magnetic_order": "none"}, "run_times": {"this_property": ["Our DFT code, r²SCAN single point with Bader charges (10 atoms, 432 k-points): 49 s on 4 vCPUs (AMD EPYC)."]}}